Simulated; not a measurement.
{"formula": "Zr5Pb3", "space_group": "P6_3/mcm", "property": "relaxed structure and ground state", "method": {"name": "BLYP", "program": "dft", "in_general": "The crystal is relaxed with density functional theory in a plane-wave PAW code, using BLYP, a GGA functional, with spin. DFT starts from a learned potential's guess (PET-MAD or PET-OMat) where that lies near the starting structure, and from the starting structure too where the guess goes far. A few collinear magnetic orders are tried wherever a moment survives, and the relaxation keeps the starting symmetry unless such an order lowers it. All this is at 0 K, for perfectly ordered crystals, without zero-point energy, spin–orbit coupling, a Hubbard U or long-range dispersion forces."}, "values": {"volume_Å3_per_atom": 24.96, "density_g_per_cm3": 8.96, "formation_energy_eV_per_atom": -0.159, "band_gap_eV": 0.0, "magnetic_order": "none"}, "structure": {"cell": {"a": 8.789, "c": 5.969}, "sites": [["Zr", "4d", "1/3", "2/3", 0], ["Zr", "6g", 0.247, 0, 0.25], ["Pb", "6g", 0.6117, 0, 0.25]], "relaxed_in": "BLYP", "starting_structure": "a measured one from the Crystallography Open Database", "before_relaxation": {"space_group": "P6_3/mcm", "cell": {"a": 8.529, "c": 5.852}, "sites": [["Zr", "4d", "1/3", "2/3", 0], ["Zr", "6g", 0.25, 0, 0.25], ["Pb", "6g", 0.61, 0, 0.25]]}}, "measured": ["Measured at an unlisted temperature: a = 8.529 Å and c = 5.852 Å (Monatshefte für Chemie 84, 169, 1953; COD 1522609). The relaxed volume is 8.3% larger. In the measured cell, the relaxed fractional coordinates put every atom within 0.03 Å of its measured place."], "notes_on_the_results": {"notes": ["Relaxed Zr₅Pb₃: space group P6_3/mcm, 16 atoms in the primitive cell, 24.96 Å³ per atom, 8.96 g/cm³", "Neighbours: Zr1 has 8 Zr (2 at 2.98 and 6 at 3.69 Å) and 6 Pb at 3.10 Å. Zr2 has 5 Pb (2 at 2.99, 1 at 3.21 and 2 at 3.23 Å) and 10 Zr (8 at 3.69 and 2 at 3.76 Å). Pb has 9 Zr at 2.99 to 3.23 Å and 2 Pb at 3.57 Å.", "Formation energy: −0.159 eV per atom, from hcp Zr (space group P6_3/mmc) and fcc Pb (space group Fm-3m).", "Magnetism: no moments. No lower state came from starting with parallel or opposed spins.", "Band gap (BLYP): none, so it is a metal. The density of states at the Fermi level, averaged over about 0.1 eV, is 0.73 per eV per atom."]}, "run_times": {"this_calculation": ["BLYP single point, 10 runs (16 atoms): from 10 s (96 k-points, light settings) to 47 s (96 k-points, spin-polarised, light settings) on 4 vCPUs (Intel Xeon), summing to 4.2 min.", "BLYP single point, 2 runs (16 atoms, 96 k-points, spin-polarised, light settings): 12 to 23 s each on 16 vCPUs (AMD EPYC).", "BLYP relaxation (16 atoms, 175 k-points, 6 steps): 10 s on 16 vCPUs (AMD EPYC).", "BLYP single point with band energies (16 atoms, 175 k-points, bands at 78 k-points): 11 s on 16 vCPUs (AMD EPYC).", "Together these used 32 vCPU-minutes."]}}